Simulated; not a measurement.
{"formula": "Li4Cu3Cr3Sb2O16", "space_group": "Cm", "property": "magnetic ground state among collinear orders", "method": {"name": "r²SCAN+U (U = 3 eV on Cu and 1 eV on Cr)", "program": "dft", "known_error": "On oxides and halides with a U in our tests, it told rightly whether a magnet has a net moment or is an antiferromagnet in 158 of 184, missed measured ordered moments by 0.3 μB on average, and gave an order to 10 of 11 that really have none. Its competing phases and elements may have used any of our builds. Put on one zero, their energies agreed within 0.13 meV per atom in nine of ten, but about one magnetic run in fifty ended in another state."}, "notes": ["The moments are spins alone, and a site's is that within a sphere whose radius is about 0.4 of its atom's shortest bond.", "A label such as Cu1 counts that element's sites, in the structure's order.", "The values with spin–orbit coupling rest on a further run, with no atom moved and the spins started along c. All the others leave it out.", "The polarisation is averaged over about 0.1 eV."], "caution": "Some of these results are doubtful; see the notes after them.", "structure": {"cell": {"a": 10.1, "b": 5.864, "c": 9.493, "beta": 90.35}, "sites": [["Li", "2a", 0, 0, 0], ["Li", "2a", -0.0017, 0, 0.5015], ["Li", "2a", 0.3269, 0, 0.5898], ["Li", "2a", 0.6615, 0, 0.089], ["Cu", "2a", 0.1649, 0, 0.2788], ["Cu", "4b", 0.0806, 0.2544, 0.7787], ["Cr", "2a", 0.8254, 0, 0.7777], ["Cr", "4b", 0.4095, 0.2457, 0.2775], ["Sb", "2a", 0.3299, 0, 0.0029], ["Sb", "2a", 0.6598, 0, 0.5044], ["O", "2a", 0.162, 0, 0.8995], ["O", "2a", 0.3317, 0, 0.3828], ["O", "2a", 0.4783, 0, 0.1513], ["O", "2a", 0.5121, 0, 0.6477], ["O", "2a", 0.6665, 0, 0.8826], ["O", "2a", 0.8285, 0, 0.3959], ["O", "2a", 0.993, 0, 0.1878], ["O", "2a", 0.9928, 0, 0.6878], ["O", "4b", 0.0741, 0.2504, 0.3995], ["O", "4b", 0.2393, 0.2799, 0.6489], ["O", "4b", 0.2587, 0.2267, 0.1483], ["O", "4b", 0.4122, 0.2547, 0.8984]], "relaxed_in": "r²SCAN+U (U = 3 eV on Cu and 1 eV on Cr)", "starting_structure": "a calculated one from the Alexandria database"}, "values": {"magnetic_order": "ferrimagnetic", "kind_of_order_is_decided_in_this_method": false, "net_moment_μB_per_formula_unit": 3.0, "magnetisation_T": 0.12, "site_moments_μB": {"Cu1": -0.86, "Cu2": -0.94, "Cr1": 2.2, "Cr2": 2.27, "O1": -0.19, "O2": -0.14, "O4": -0.34, "O5": -0.31, "O7": -0.12, "O8": -0.25, "O9": -0.08, "O10": -0.19, "O11": -0.19, "O12": -0.1}, "spin_polarisation_at_fermi_level_percent": 100, "whole_band_gap_of_the_insulating_spin_eV": 3.45, "with_spin_orbit": {"sizes_of_spin_moments_μB": {"Cu": 0.91, "Cr": 2.25, "O": {"from": 0.0, "to": 0.34}}, "net_spin_moment_μB_per_formula_unit": 3.0}, "without_it_on_the_same_k_points": {"sizes_of_spin_moments_μB": {"Cu": 0.91, "Cr": 2.25, "O": {"from": 0.0, "to": 0.34}}, "net_spin_moment_μB_per_formula_unit": 3.0}, "list_of_orders": [{"order": "the ground state's order (spins opposed in all of the Cr2–Cu1 pairs at 2.85 Å, all of the Cr1–Cu2 pairs at 2.86 Å, none of the Cr1–Cr2 pairs at 5.02 Å and none of the Cu1–Cu2 pairs at 5.03 Å)", "energy_meV_per_magnetic_atom": -62}, {"order": "spins opposed in all of the Cr2–Cu1 pairs at 2.85 Å, all of the Cr1–Cu2 pairs at 2.86 Å, none of the Cr1–Cr2 pairs at 5.02 Å and all of the Cu1–Cu2 pairs at 5.03 Å", "energy_meV_per_magnetic_atom": -61}, {"order": "spins opposed in all of the Cr2–Cu1 pairs at 2.85 Å, all of the Cr1–Cu2 pairs at 2.86 Å, all of the Cr1–Cr2 pairs at 5.02 Å and none of the Cu1–Cu2 pairs at 5.03 Å", "energy_meV_per_magnetic_atom": -60}, {"order": "parallel spins", "energy_meV_per_magnetic_atom": 0}]}, "ground_state": {"method": "r²SCAN+U", "program": "dft", "energy_above_hull_meV_per_atom": 60}, "notes_on_the_results": {"notes": ["By their coarse meshes of k-points, the list's energies can be several meV off.", "The magnetic order is undecided, since the lowest states are too close to rank with confidence. One of them has opposed spins and no net moment, and the values are for another. Spins are opposed in all of the Cr2–Cu1 pairs at 2.86 Å and in all of the Cr1–Cu2 pairs at 2.86 Å.", "This is the lowest state found from 46 collinear starts. The list's distances and energies, per Cu or Cr atom, are from rougher runs with fewer k-points, on the structure relaxed from parallel spins. With the two compared states relaxed and with the full k-points, this state lies 76 meV per Cu or Cr atom below parallel spins. The list leaves out further states, from −59 up.", "The electrons with a U may settle in several states, and this is the lowest that a search found in this cell.", "It is a half-metal, with its gap in the minority spin.", "The crystal comes out as a metal with its U, which suits insulators: a U favours moments, and an order of charges or orbitals that would open a gap can be missed."]}}